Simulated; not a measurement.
{"formula": "MnGeO3", "space_group": "R-3", "property": "band gap and magnetic moments under pressure", "method": {"name": "r²SCAN+U (U = 1.7 eV on Mn), from cells of slightly less and more volume with the shape and atoms relaxed, at 0 K", "program": "dft", "known_error": "In our tests of r²SCAN on nine mostly stiff crystals without moments, the gap's dE/d ln V was on average 1.0 eV from the measured one and its dE/dP 7 meV per GPa, though a soft crystal's error per GPa can be many times that, and those tests say nothing of a magnet's slopes."}, "notes": ["The remaining notes are on the crystal's structure and ground state.", "The measured crystal that matches it was made under high pressure, and may be only metastable at normal pressure.", "In our tests on oxides of divalent Mn or Ni, the gap in r²SCAN with a U was mostly too narrow, by up to 1.8 eV.", "r²SCAN+U can choose the wrong magnetic order, or give one to a crystal that really has none."], "values": {"gap_slope_with_pressure_meV_per_GPa": 18.6, "gap_slope_with_log_volume_eV": -3.37, "least_direct_gap_slope_with_log_volume_eV": -3.38, "log_moment_slope_with_log_volume": 0.1, "hydrostatic_bulk_modulus_GPa": 181}, "structure": {"cell": {"a": 5.021, "c": 14.395}, "sites": [["Mn", "6c", 0, 0, 0.1363], ["Ge", "6c", 0, 0, 0.3427], ["O", "18f", 0.0128, 0.3824, 0.9261]], "relaxed_in": "r²SCAN+U (U = 1.7 eV on Mn)", "starting_structure": "a measured one from the Crystallography Open Database"}, "ground_state": {"method": "r²SCAN+U", "program": "dft", "energy_above_hull_meV_per_atom": 0, "band_gap_eV": 2.58, "magnetic_order": "antiferromagnetic"}, "notes_on_the_results": {"notes": ["With 2% less and more volume (steps of 0.02 in ln V), and the shape and atoms relaxed, in the same magnetic order, the pressure changes by +3.81 and −3.45 GPa, which is a bulk modulus of 181 GPa. Each 1% of volume changes a by 0.27% and c by 0.47%.", "The r²SCAN+U gap changes by +69 meV when squeezed and by −66 meV when stretched, so dE/d ln V is −3.37 eV and dE/dP is 18.6 meV per GPa.", "The least direct gap changes by +69 meV when squeezed and by −66 meV when stretched, so its dE/d ln V is −3.38 eV and its dE/dP is 18.6 meV per GPa.", "The integral of the spin density's size, which is 0.97 μB per atom, changes by −0.19% when squeezed and by +0.20% when stretched, so d ln m/d ln V is 0.10."]}, "run_times": {"this_property": ["r²SCAN+U relaxation in a fixed cell, 5 runs (10 atoms, 432 k-points, spin-polarised): from 14 s (1 step) to 23 s (4 steps) on 16 vCPUs (AMD EPYC), summing to 96 s.", "r²SCAN+U single point with band energies, 3 runs (10 atoms, 432 k-points, spin-polarised): from 10 s (bands at 39 k-points) to 11 s (bands at 53 k-points) on 16 vCPUs (AMD EPYC), summing to 31 s.", "Together these used 34 vCPU-minutes."]}}